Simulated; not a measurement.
{"formula": "HfCoPd2", "space_group": "P4/mmm", "property": "plasma frequency and Fermi velocity", "method": {"name": "r²SCAN", "program": "The DFT code and BoltzTraP2 26.3.1", "known_error": "In our tests on 28 metals, its plasma frequencies missed the measured ones by 13% in the median and were mostly too high, most of all in the magnets Fe and FeSn, at 1.7 and 2.6 times the measured."}, "notes": ["BoltzTraP2 interpolated the bands from 10008 irreducible k-points. The sums over the Fermi surface are at 300 K, without spin–orbit coupling. The plasma frequency is Drude's, unscreened. All electrons are taken to have one mean free path λ, which isn't calculated. Correlations that make electrons heavier are left out.", "These are the figures of the magnetic order that is given, and can change much with that order.", "The remaining notes are on the crystal's structure and ground state.", "r²SCAN puts the magnetic metals Cr, Fe and Co too low in energy beside many of their compounds, so one that has been made can seem unstable, most of all where that element is among its competing phases.", "r²SCAN can give a metal moments that are too large, or that the real one lacks, and can choose the wrong order."], "caution": "The crystal's structure or ground state is in some doubt; see the notes after the results.", "values": {"plasma_frequency_eV": 2.8, "rms_fermi_velocity_1e5_m_per_s": 3.61, "resistivity_times_mean_free_path_1e-16_ohm_m2": 28.3, "lowest_plasma_frequency_eV": 2.28, "highest_plasma_frequency_eV": 3.02, "resistivity_times_mean_free_path_along_best_axis_1e-16_ohm_m2": 22.4, "resistivity_times_mean_free_path_along_worst_axis_1e-16_ohm_m2": 59.8}, "structure": {"cell": {"a": 3.882, "c": 3.953}, "sites": [["Hf", "1a", 0, 0, 0], ["Co", "1c", 0.5, 0.5, 0], ["Pd", "2e", 0, 0.5, 0.5]], "relaxed_in": "r²SCAN", "starting_structure": "a calculated one from the Alexandria database"}, "ground_state": {"method": "r²SCAN", "program": "dft", "energy_above_hull_meV_per_atom": 134, "magnetic_order": "antiferromagnetic", "kind_of_order_is_decided_in_this_method": false}, "notes_on_the_results": {"notes": ["The plasma frequency is 3.02 eV in the ab plane and 2.28 along c, with a root mean square of 2.80. On their own k-mesh, these sums have 0.34 states per eV and atom at the Fermi level.", "The resistivity times λ is 22.4 × 10⁻¹⁶ Ω m² in the ab plane and 59.8 along c, with a harmonic mean of 28.3.", "The remaining notes are on the crystal's structure and ground state.", "The magnetic order is undecided, since the lowest states are too close to rank with confidence."]}, "run_times": {"this_property": ["r²SCAN single point with band energies, 55 runs (16 atoms, 864 k-points, spin-polarised): from 47 s (bands at 98 k-points) to 3.9 min (bands at 345 k-points) on 16 vCPUs, summing to 2.0 h.", "BoltzTraP2, band interpolation and Boltzmann transport, 5 runs (16 atoms, 18 bands): from 5 s (44 irreducible k-points) to 23 s (1,377 irreducible k-points) on 4 vCPUs (Intel Xeon), summing to 61 s.", "BoltzTraP2, band interpolation and Boltzmann transport, 2 runs (16 atoms, 18 bands): 96 s (3,780 irreducible k-points) and 10 min (10,008 irreducible k-points) on 32 vCPUs (AMD EPYC).", "Together these used 38 vCPU-hours."]}}